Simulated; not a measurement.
{"reaction": "AlF(OH)2 → AlF(OH) + OH", "what": "Loss of OH from fluorodihydroxoaluminium as a radical, in the gas", "ligands": {"OH": "hydroxo"}, "about": "Each species is calculated as one uncharged molecule in vacuum, in its lowest form found, whatever its form in a real solid, liquid or vapour. Molecules are chosen to fill series, and some have never been made.", "series": ["Loss of OH from MF(OH)2 as a radical, in the gas", "Loss of X from AlFX2 as a radical, in the gas", "Loss of OH from Al(OH)2Z as a radical, in the gas", "Loss of OH from Al(OH)ₙF₃₋ₙ as a radical, in the gas"], "method": {"program": "Our DFT code, in Gaussian basis sets, with all electrons and scalar relativity (X2C).", "structures": "Shapes, conformers and spins were searched with the learned potential OrbMol-v2. The lowest few of each spin were then relaxed in PBE0-D3(BJ), which also gave the harmonic vibrations. That used x2c-TZVPPall on C and H, and the energies' basis on other atoms.", "energies": "Single points on those structures, each with a search for lower electronic states, in x2c-TZVPPall (quadruple zeta from K on) with added diffuse functions, and with no counterpoise correction. Open shells are unrestricted, and so is a singlet where that lowers it. Each species has the spin that is lowest in ωB97M-V, which is the main method. ωB97M(2) is a double hybrid.", "CCSD(T)": "On restricted Hartree–Fock orbitals, in x2c-TZVPPall, plus MP2's change on going to x2c-QZVPPall with added diffuse functions. Hf to Hg instead have cc-pwCVTZ-PP and cc-pwCVQZ-PP, with core potentials. The valence is correlated, with any shells just under it, and the rest is frozen. It isn't extrapolated to a complete basis.", "ωB97M-V in PySCF": "A repeat in a second code, PySCF, on the same structures, in def2-TZVPPD, which has core potentials beyond Kr and otherwise no relativity.", "thermal_terms": "An ideal gas at 1 bar, of rigid rotors with PBE0-D3(BJ)'s unscaled harmonic vibrations. The entropy of modes under about 100 cm⁻¹ is damped by Grimme's formula. Only one conformer counts, so entropies and free energies of floppy molecules are rough. All the methods share these terms, and the spin–orbit shift.", "charges_and_bond_orders": "Intrinsic charges and spin populations come from our DFT code's own form of intrinsic atomic orbitals, and bond orders are Wiberg–Mayer indices in similar orbitals.", "spin_orbit_coupling": "Only degenerate radicals' first-order lowering is counted, from their PBE0 orbitals, or for a free atom from our DFT code's built-in PBE atom."}, "check_against_measurements": "This reaction counts as unchecked, as the check had too few cases like it. On 36 measured main-group bond enthalpies (nearly all to H, halogens or alkyls, and none of them to Ga or In), ωB97M-V is off by a mean of 10 kJ/mol (3.1%), and passes the marks that were set beforehand.", "check_of_the_search": "Of 139 random reactions that were searched again, with 2.5 times the effort and other random starts, 0 of 263 species and 2 of 32 saddles came out over 4 kJ/mol lower. The largest fall in a barrier was 41 kJ/mol (13%). The reaction enthalpies moved by a mean of 0.1 kJ/mol (0.04%). That leaves out 1 whose repeat hadn't ended.", "products_less_reactants": {"enthalpy_at_298_K_kJ_per_mol": {"ωB97M-V": 538.9, "PBE0-D3(BJ)": 511.0, "r²SCAN-D4": 514.3, "ωB97M(2)": 531.7, "CCSD(T)": 537.7, "ωB97M-V in PySCF": 539.1}, "agreement": "The 6 values agree on its sign. They span 28 kJ/mol, or 5% of ωB97M-V's.", "its_parts_kJ_per_mol": {"ωB97M-V electronic energy": 550.7, "spin–orbit shift": -0.8, "PBE0-D3(BJ) zero-point energy": -16.4, "heating to 298 K": 5.4}, "PBE0-D3(BJ)_entropy_at_298_K_J_per_mol_K": 156, "ωB97M-V_Gibbs_energy_at_1_bar_kJ_per_mol": {"298 K": 492, "500 K": 461, "700 K": 430}, "D3(BJ)_dispersion's_part_of_PBE0's_value_kJ_per_mol": 2.2}, "the_broken_bond_in_PBE0-D3(BJ)": {"ligand": "OH", "distances_Å": {"Al–O": 1.682}, "bond_order": 0.81, "relaxed_force_constant_N_per_m": 424, "ligand's_intrinsic_charge_e": -0.51, "ligand's_Bader_charge_e": -0.84, "electronic_energy_to_part_the_unrelaxed_fragments_kJ_per_mol": 523, "their_relaxation_afterwards_kJ_per_mol": {"the rest": 0, "the ligand": -1}}, "ceilings_on_the_rate": {"method": "A rough ceiling, as no path was searched: the equilibrium constant, times the rate at which the two products would rejoin if every collision of hard spheres 5 Å across did so, and at most kT/h. A barrier to rejoining, a change of spin or the need to line up makes the real rate lower, perhaps by powers of ten. It's the forward rate alone, in the high-pressure limit, so a small molecule at a reactor's pressure can be far slower, and a surface far faster. The rates aren't checked against measurements, and an error of 10 kJ/mol changes one 8-fold at 300 °C. The methods share their entropies, whose error can be tenfold too, and isn't in the spread.", "200 °C": {"log10_of_the_rate_per_s": {"ωB97M-V": -41.3, "PBE0-D3(BJ)": -38.3, "r²SCAN-D4": -38.6, "ωB97M(2)": -40.5, "CCSD(T)": -41.2}, "spread_across_methods_in_powers_of_ten": 3.1, "in_ωB97M-V": {"set_by": "the products' parting", "ΔH_kJ_per_mol": 539, "log10_of_the_prefactor_of_exp(−ΔH/RT)_per_s": 18.1}}, "300 °C": {"log10_of_the_rate_per_s": {"ωB97M-V": -31.0, "PBE0-D3(BJ)": -28.5, "r²SCAN-D4": -28.8, "ωB97M(2)": -30.3, "CCSD(T)": -30.9}, "spread_across_methods_in_powers_of_ten": 2.5, "in_ωB97M-V": {"set_by": "the products' parting", "ΔH_kJ_per_mol": 538, "log10_of_the_prefactor_of_exp(−ΔH/RT)_per_s": 18.0}}, "400 °C": {"log10_of_the_rate_per_s": {"ωB97M-V": -23.8, "PBE0-D3(BJ)": -21.6, "r²SCAN-D4": -21.8, "ωB97M(2)": -23.2, "CCSD(T)": -23.7}, "spread_across_methods_in_powers_of_ten": 2.2, "in_ωB97M-V": {"set_by": "the products' parting", "ΔH_kJ_per_mol": 537, "log10_of_the_prefactor_of_exp(−ΔH/RT)_per_s": 17.9}}}, "species": [{"species": "AlF(OH)2", "name": "fluorodihydroxoaluminium", "formula": "H2AlFO2", "spin": "singlet", "starts_relaxed": {"by the learned potential": 32, "by DFT, until clearly higher": 5}, "in_PBE0-D3(BJ)": {"bonds_to_the_centre": [{"ligand": "F", "count": 1, "distances_Å": {"Al–F": 1.642}, "bond_order": 0.65, "relaxed_force_constant_N_per_m": 473, "ligand's_intrinsic_charge_e": -0.61}, {"ligand": "OH", "count": 2, "distances_Å": {"Al–O": 1.682}, "bond_order": 0.81, "relaxed_force_constant_N_per_m": 424, "ligand's_intrinsic_charge_e": -0.51}], "angles_degrees": {"F–Al–O": [118, 121], "O–Al–O": [121]}, "centre's_charge_e": {"intrinsic": 1.62, "Bader": 2.54}, "dipole_moment_D": 1.88, "highest_filled_level_eV": -9.44, "orbital_gap_eV": 8.3, "zero_point_energy_kJ_per_mol": 79.4, "entropy_at_298_K_J_per_mol_K": 306, "strongest_harmonic_infrared_bands_[cm⁻¹,km/mol]": [[331, 269], [636, 208], [932, 182], [961, 171], [3984, 186]], "atoms_Å": "Al 0.000 0.000 0.000; F 0.265 -1.567 0.411; O 0.673 0.659 -1.394; H 1.227 0.178 -2.003; O -0.966 0.921 1.018; H -1.174 1.837 0.855"}}, {"species": "AlF(OH)", "name": "fluoro(hydroxo)aluminium", "formula": "HAlFO", "spin": "doublet", "⟨S²⟩_in_ωB97M-V": 0.751, "starts_relaxed": {"by the learned potential": 24, "by DFT, until clearly higher": 4}, "in_PBE0-D3(BJ)": {"bonds_to_the_centre": [{"ligand": "F", "count": 1, "distances_Å": {"Al–F": 1.65}, "bond_order": 0.68, "relaxed_force_constant_N_per_m": 441, "ligand's_intrinsic_charge_e": -0.61}, {"ligand": "OH", "count": 1, "distances_Å": {"Al–O": 1.694}, "bond_order": 0.87, "relaxed_force_constant_N_per_m": 387, "ligand's_intrinsic_charge_e": -0.5}], "angles_degrees": {"F–Al–O": [118]}, "centre's_charge_e": {"intrinsic": 1.1, "Bader": 1.74}, "centre's_intrinsic_spin_population": 0.87, "dipole_moment_D": 2.78, "highest_filled_level_eV": -6.5, "orbital_gap_eV": 3.54, "zero_point_energy_kJ_per_mol": 40.5, "entropy_at_298_K_J_per_mol_K": 279, "strongest_harmonic_infrared_bands_[cm⁻¹,km/mol]": [[315, 74], [603, 178], [750, 55], [901, 122], [3967, 97]], "atoms_Å": "Al 0.000 0.000 0.000; F 1.251 -1.072 0.102; O 0.360 1.589 -0.464; H -0.297 2.276 -0.551"}}, {"species": "OH", "name": "hydroxyl radical", "formula": "HO", "smiles": "[OH]", "spin": "doublet", "⟨S²⟩_in_ωB97M-V": 0.753}], "run_times": ["search over shapes, conformers and spins, with the learned potential OrbMol-v2, 3 runs (2 to 6 atoms): 14 to 29 s each on 4 vCPUs (AMD EPYC, Intel Xeon).", "PBE0-D3(BJ) relaxations and vibrations, in our DFT code, 3 runs (2 to 6 atoms): 5 to 106 s each on 4 vCPUs (AMD EPYC).", "single points in four functionals, with PBE0's charges and bond orders, in our DFT code, 3 runs (2 to 6 atoms): 8 to 31 s each on 4 vCPUs (AMD EPYC).", "CCSD(T) in a triple-zeta basis, and MP2 in a quadruple-zeta one, in our DFT code (6 atoms): 11 s on 8 vCPUs (Intel Xeon).", "CCSD(T) in a triple-zeta basis, and MP2 in a quadruple-zeta one, in our DFT code, 2 runs (2 to 4 atoms): 3 to 13 s each on 4 vCPUs (AMD EPYC).", "PBE0-D3(BJ) single points of the two unrelaxed fragments, in our DFT code (4 atoms): 4 s on 4 vCPUs (AMD EPYC)."]}